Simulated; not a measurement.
{"formula": "Tl2InVF6", "space_group": "P-1", "property": "magnetic ground state among collinear orders", "method": {"name": "r²SCAN+U (U = 1 eV on V)", "program": "dft", "known_error": "On oxides and halides with a U in our tests, it told rightly whether a magnet has a net moment or is an antiferromagnet in 158 of 184, missed measured ordered moments by 0.3 μB on average, and gave an order to 10 of 11 that really have none. Its competing phases and elements may have used any of our builds. Put on one zero, their energies agreed within 0.13 meV per atom in nine of ten, but about one magnetic run in fifty ended in another state."}, "notes": ["The moments are spins alone, and a site's is that within a sphere whose radius is about 0.4 of its atom's shortest bond.", "The values with spin–orbit coupling rest on a further run, with no atom moved and the spins started along c. All the others leave it out.", "In our tests on five chlorides and bromides, the gap in r²SCAN with a U was up to 1.5 eV too narrow. We have tested no fluoride, whose gap may be several eV too narrow."], "caution": "Some of these results are doubtful; see the notes after them.", "values": {"magnetic_order": "ferromagnetic", "kind_of_order_is_decided_in_this_method": false, "net_moment_μB_per_formula_unit": 2.0, "magnetisation_T": 0.13, "site_moments_μB": {"V": 1.53}, "with_spin_orbit": {"sizes_of_spin_moments_μB": {"V": 1.53}, "net_spin_moment_μB_per_formula_unit": 2.0}, "without_it_on_the_same_k_points": {"sizes_of_spin_moments_μB": {"V": 1.53}, "net_spin_moment_μB_per_formula_unit": 2.0}, "list_of_orders": [{"order": "spins opposed in none of the V–V pairs at 6.02 Å, all at 6.06 Å and none at 6.51 Å", "energy_meV_per_magnetic_atom": -0.1}, {"order": "spins opposed in none of the V–V pairs at 6.02 Å, none at 6.06 Å and all at 6.51 Å", "energy_meV_per_magnetic_atom": -0.1}, {"order": "spins opposed in all of the V–V pairs at 6.02 Å, none at 6.06 Å and all at 6.51 Å", "energy_meV_per_magnetic_atom": -0.1}, {"order": "spins opposed in none of the V–V pairs at 6.02 Å, all at 6.06 Å and all at 6.51 Å", "energy_meV_per_magnetic_atom": -0.1}, {"order": "parallel spins", "energy_meV_per_magnetic_atom": 0}]}, "structure": {"cell": {"a": 6.025, "b": 6.056, "c": 6.508, "alpha": 64.27, "beta": 63.91, "gamma": 60.8}, "sites": [["Tl", "2i", 0.2483, 0.249, 0.269], ["In", "1a", 0, 0, 0], ["V", "1h", 0.5, 0.5, 0.5], ["F", "2i", 0.2284, 0.3325, 0.6502], ["F", "2i", 0.2487, 0.7911, 0.6341], ["F", "2i", 0.3722, 0.6815, 0.2247]], "relaxed_in": "r²SCAN+U (U = 1 eV on V)", "starting_structure": "a calculated one from the Alexandria database"}, "ground_state": {"method": "r²SCAN+U", "program": "dft", "energy_above_hull_meV_per_atom": 46}, "notes_on_the_results": {"notes": ["By their coarse meshes of k-points, the list's energies can be several meV off.", "The lowest orders that were compared lie within 1 meV per magnetic atom of each other, so in this method the crystal would order only below about 10 K, if at all, unless other pairs of spins couple more strongly.", "The magnetic order is undecided, since the lowest states are too close to rank with confidence. One of them has opposed spins and no net moment, and the values are for another.", "No state is clearly lower than this one, of those found from nine collinear starts. The list's distances and energies, per V, are from rougher runs with fewer k-points, on the structure relaxed from parallel spins. With the full k-points, and relaxed only where that promised a gain, the best other state lies 0.1 meV per V lower. That is so slight that parallel spins are shown by convention. The gap depends on the order: in r²SCAN+U and on the same k-points, another state, with opposed spins and no net moment, has a gap that is 0.06 eV wider. The list leaves out further states, from −0.1 up.", "The electrons with a U may settle in several states, and this is the lowest that a search found in this cell."]}}